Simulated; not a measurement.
{"material": "amorphous La₀.₆Al₀.₄O₁.₅ on GaAs", "family": "amorphous insulators on silicon, germanium and other cubic channels", "design": {"channel": "GaAs", "host": "La", "guest": "Al", "share": 0.4, "nitrogen": 0}, "what": "one cell of amorphous La₀.₆Al₀.₄O₁.₅", "formula": "Al16La24O60", "method": "Quenched from the melt with the learned potential PET-MAD, which also gave the vibrations, and relaxed with its cell in r²SCAN (our DFT code). The gap with vibrations is from one snapshot, so its difference from the gap at rest is noisy. A gap is at Γ. It passes over one filled level for every 20 anions, and up to as many empty ones that are spread over fewer than ten atoms. The optical permittivity is from r²SCAN in VASP.", "check_against_measurements": {"summary": "This method failed its check, against internal photoemission from one group on 12 channels and photoemission from seven groups on silicon. Between channels, a change in the insulator's conduction edge over the channel's valence edge was 0.68 eV off (root mean square), where 0.5 was allowed and predicting no change gives 0.70. A change of insulator was 0.69 eV off for electrons, against 0.64, and 0.87 for holes, against 0.92. Without silica, both were about twice as far off as predicting no change. Against internal photoemission, the conduction edges of insulators other than silica lay 0.5 eV too low on silicon, on average, and 0.5 eV too high on germanium. Barriers for holes were 0.7 eV too high on average, and Al₂O₃'s and HfO₂'s on silicon 0.9 to 2.3 eV too high. Nine of the alloy channels weren't compared, SiGe among them. The channel's gap, which the barrier for electrons subtracts, is unchecked, as are the density, the permittivity and the bonds.", "properties": {}}, "caveats": ["By our own rule, a cell is partly crystallised if its cations' strongest Bragg peak is over half a perfect crystal's. Glassy ones have 0.15 to 0.4 of it, and some lie between.", "The hybrid's gaps of these glasses can miss those of real films by about 2 eV either way. Silica's is 9.9 eV against a measured 8.9 (Afanas'ev and Stesmans, 2000)."], "quench_ps": 14.4, "partly_crystallised": false, "density_g_cm3": 5.1, "optical_permittivity_zz": 3.566, "gap_ev": {"r2scan": 4.304, "hse06": 5.32, "dielectric_dependent_pbe0": 6.327, "dielectric_dependent_pbe0_with_vibrations": 6.048}, "cations": {"Al": {"anions_around": 4.062, "median_bond_angstrom": 1.763}, "La": {"anions_around": 6.833, "median_bond_angstrom": 2.481}}, "largest_force_left_ev_angstrom": 0.035, "structure_from_learned_potential": {"lattice_angstrom": [[11.5, 0.0, 0.0], [0.0, 11.5, 0.0], [0.0, 0.0, 11.5]], "sites_fractional": [["O", 0.4873, 0.3236, 0.5875], ["La", 0.4812, 0.202, 0.4149], ["O", 0.4614, 0.7438, 0.8501], ["O", 0.829, 0.3296, 0.7414], ["La", 0.587, 0.5559, 0.8303], ["La", 0.1558, 0.7368, 0.1239], ["O", 0.8929, 0.57, 0.7032], ["La", 0.2678, 0.9718, 0.4949], ["O", 0.7718, 0.1537, 0.1791], ["O", 0.9889, 0.4031, 0.9163], ["Al", 0.8154, 0.4508, 0.6475], ["O", 0.415, 0.9461, 0.0027], ["La", 0.9225, 0.1199, 0.5887], ["O", 0.1986, 0.0614, 0.92], ["O", 0.5071, 0.494, 0.0653], ["Al", 0.8433, 0.379, 0.8878], ["Al", 0.8468, 0.1633, 0.0443], ["La", 0.5269, 0.0317, 0.1581], ["O", 0.7728, 0.2749, 0.9742], ["Al", 0.6462, 0.0015, 0.6651], ["O", 0.414, 0.8347, 0.5099], ["O", 0.4146, 0.0187, 0.3305], ["La", 0.1413, 0.0719, 0.12], ["Al", 0.0183, 0.9177, 0.3763], ["O", 0.7602, 0.0801, 0.7322], ["O", 0.6452, 0.8727, 0.2098], ["O", 0.0473, 0.887, 0.0448], ["O", 0.2159, 0.3457, 0.9413], ["O", 0.0791, 0.3664, 0.3894], ["La", 0.6774, 0.3689, 0.1487], ["La", 0.8576, 0.914, 0.1594], ["O", 0.6438, 0.0719, 0.3668], ["Al", 0.1154, 0.6868, 0.3926], ["O", 0.2422, 0.1891, 0.4496], ["O", 0.4008, 0.5063, 0.7658], ["O", 0.5436, 0.1008, 0.6143], ["O", 0.8636, 0.4362, 0.4989], ["O", 0.872, 0.207, 0.407], ["O", 0.2044, 0.2611, 0.1951], ["La", 0.8679, 0.6235, 0.3103], ["La", 0.0929, 0.2248, 0.8403], ["Al", 0.6031, 0.8038, 0.8238], ["Al", 0.9263, 0.3489, 0.382], ["O", 0.893, 0.4048, 0.2415], ["O", 0.894, 0.8345, 0.3467], ["O", 0.9962, 0.6653, 0.4859], ["La", 0.8816, 0.6656, 0.9218], ["O", 0.2545, 0.1471, 0.6889], ["La", 0.1109, 0.8933, 0.8322], ["La", 0.3517, 0.7162, 0.6566], ["O", 0.6588, 0.3088, 0.3516], ["O", 0.8382, 0.7136, 0.1232], ["O", 0.7091, 0.6809, 0.45], ["O", 0.0429, 0.9788, 0.5136], ["O", 0.7178, 0.9174, 0.5639], ["O", 0.1501, 0.8323, 0.3594], ["O", 0.2481, 0.3896, 0.6162], ["La", 0.2123, 0.5444, 0.8842], ["Al", 0.8501, 0.9978, 0.832], ["O", 0.0548, 0.2641, 0.6266], ["O", 0.3343, 0.3873, 0.3638], ["O", 0.2255, 0.6083, 0.4573], ["Al", 0.3992, 0.5739, 0.1467], ["O", 0.649, 0.7111, 0.7119], ["O", 0.5074, 0.2296, 0.1746], ["La", 0.5884, 0.8728, 0.4152], ["O", 0.2661, 0.5181, 0.1027], ["Al", 0.3459, 0.5339, 0.402], ["La", 0.0636, 0.4126, 0.1156], ["O", 0.0157, 0.0142, 0.2585], ["La", 0.3794, 0.3194, 0.0459], ["O", 0.4787, 0.2283, 0.8806], ["O", 0.0714, 0.6192, 0.2621], ["O", 0.7578, 0.5001, 0.9307], ["La", 0.0743, 0.5055, 0.5876], ["O", 0.984, 0.0579, 0.7841], ["O", 0.2675, 0.8986, 0.6985], ["Al", 0.3846, 0.8002, 0.9714], ["O", 0.41, 0.7199, 0.0989], ["La", 0.3834, 0.054, 0.8117], ["O", 0.6638, 0.4632, 0.6548], ["O", 0.4372, 0.5899, 0.2938], ["O", 0.6765, 0.74, 0.9412], ["O", 0.9977, 0.1916, 0.0479], ["O", 0.8817, 0.8476, 0.8025], ["La", 0.6282, 0.6921, 0.1299], ["Al", 0.7439, 0.1778, 0.3292], ["La", 0.6181, 0.5017, 0.4467], ["Al", 0.2104, 0.3007, 0.3441], ["O", 0.0575, 0.6094, 0.007], ["Al", 0.2032, 0.2457, 0.5887], ["O", 0.2419, 0.7606, 0.9345], ["O", 0.1661, 0.6368, 0.7153], ["O", 0.8189, 0.0278, 0.978], ["O", 0.6863, 0.5406, 0.2493], ["La", 0.8296, 0.7505, 0.6014], ["Al", 0.3924, 0.4321, 0.6315], ["O", 0.5782, 0.9456, 0.7884], ["La", 0.6139, 0.2564, 0.7332], ["O", 0.4307, 0.5458, 0.5318]]}, "structure_after_r2scan": {"lattice_angstrom": [[11.705, -0.045, 0.486], [-0.045, 11.884, -0.359], [0.486, -0.359, 11.092]], "sites_fractional": [["O", 0.4786, 0.3267, 0.5763], ["La", 0.462, 0.2322, 0.3775], ["O", 0.4816, 0.774, 0.8178], ["O", 0.8278, 0.3195, 0.736], ["La", 0.5792, 0.5459, 0.8461], ["La", 0.1551, 0.7349, 0.104], ["O", 0.9062, 0.5514, 0.7175], ["La", 0.2579, 0.9747, 0.5035], ["O", 0.7549, 0.1458, 0.2051], ["O", 0.9833, 0.3875, 0.9223], ["Al", 0.8168, 0.4449, 0.6591], ["O", 0.4218, 0.95, 0.9987], ["La", 0.9224, 0.1202, 0.5887], ["O", 0.1889, 0.0615, 0.9215], ["O", 0.5003, 0.4811, 0.0462], ["Al", 0.8406, 0.3636, 0.8904], ["Al", 0.8411, 0.1587, 0.0665], ["La", 0.555, 0.0387, 0.1227], ["O", 0.7819, 0.2646, 0.9903], ["Al", 0.6642, 0.9849, 0.6962], ["O", 0.4075, 0.8481, 0.4995], ["O", 0.4499, 0.0439, 0.3209], ["La", 0.132, 0.075, 0.1311], ["Al", 0.0227, 0.9064, 0.3804], ["O", 0.764, 0.0876, 0.7346], ["O", 0.645, 0.8978, 0.2274], ["O", 0.0491, 0.8888, 0.0553], ["O", 0.2131, 0.3334, 0.9263], ["O", 0.0754, 0.3748, 0.3832], ["La", 0.6653, 0.3803, 0.1383], ["La", 0.8585, 0.9135, 0.1742], ["O", 0.6407, 0.1358, 0.4578], ["Al", 0.1205, 0.6825, 0.3788], ["O", 0.2408, 0.2047, 0.4309], ["O", 0.3973, 0.5167, 0.7642], ["O", 0.5346, 0.0403, 0.6663], ["O", 0.8628, 0.4471, 0.5026], ["O", 0.8671, 0.2267, 0.416], ["O", 0.2047, 0.2662, 0.1807], ["La", 0.8689, 0.6241, 0.2966], ["La", 0.0788, 0.2089, 0.849], ["Al", 0.6301, 0.7857, 0.8375], ["Al", 0.9249, 0.3585, 0.3815], ["O", 0.8958, 0.4102, 0.2412], ["O", 0.9018, 0.825, 0.3536], ["O", 0.0024, 0.6645, 0.4834], ["La", 0.8665, 0.6533, 0.9178], ["O", 0.271, 0.1375, 0.658], ["La", 0.0938, 0.8894, 0.8379], ["La", 0.3457, 0.7259, 0.6548], ["O", 0.653, 0.3296, 0.3449], ["O", 0.8226, 0.7231, 0.1297], ["O", 0.7323, 0.663, 0.46], ["O", 0.044, 0.9652, 0.5254], ["O", 0.7239, 0.9087, 0.5702], ["O", 0.1501, 0.8235, 0.3406], ["O", 0.2437, 0.3901, 0.6254], ["La", 0.1988, 0.5217, 0.8611], ["Al", 0.8315, 0.984, 0.8438], ["O", 0.0629, 0.2448, 0.6351], ["O", 0.3289, 0.398, 0.342], ["O", 0.2276, 0.6137, 0.4433], ["Al", 0.3927, 0.5768, 0.1152], ["O", 0.6947, 0.6846, 0.7349], ["O", 0.5062, 0.2322, 0.1562], ["La", 0.5762, 0.9415, 0.4383], ["O", 0.2634, 0.5235, 0.0709], ["Al", 0.35, 0.5408, 0.3855], ["La", 0.0659, 0.4139, 0.115], ["O", 0.0102, 0.0149, 0.2833], ["La", 0.3717, 0.3169, 0.0293], ["O", 0.4756, 0.2236, 0.8583], ["O", 0.0774, 0.6096, 0.2462], ["O", 0.7491, 0.4797, 0.9358], ["La", 0.0732, 0.513, 0.5778], ["O", 0.969, 0.0472, 0.7937], ["O", 0.2531, 0.9025, 0.6927], ["Al", 0.3936, 0.8075, 0.9538], ["O", 0.4145, 0.7141, 0.0669], ["La", 0.3702, 0.051, 0.8067], ["O", 0.665, 0.4473, 0.6674], ["O", 0.4257, 0.6015, 0.2652], ["O", 0.651, 0.7145, 0.967], ["O", 0.9897, 0.182, 0.0671], ["O", 0.8902, 0.8373, 0.8184], ["La", 0.6085, 0.7076, 0.1711], ["Al", 0.735, 0.2047, 0.3555], ["La", 0.6325, 0.504, 0.4651], ["Al", 0.2068, 0.3113, 0.3345], ["O", 0.0496, 0.6168, 0.9865], ["Al", 0.2094, 0.2463, 0.5874], ["O", 0.2548, 0.7742, 0.9136], ["O", 0.172, 0.6356, 0.7052], ["O", 0.8076, 0.0246, 0.0007], ["O", 0.679, 0.5479, 0.248], ["La", 0.8403, 0.755, 0.5974], ["Al", 0.3868, 0.4379, 0.6255], ["O", 0.6757, 0.9233, 0.834], ["La", 0.6086, 0.2385, 0.6914], ["O", 0.4267, 0.5435, 0.5186]]}, "run_times": ["r²SCAN and HSE06 on the channel's crystal in our DFT code (8 atoms): 46 s on 16 vCPUs (Intel Xeon).", "melt, quench and vibrations of the glass with PET-MAD, 6 runs (100 atoms): 806 to 864 s each on 4 vCPUs (Intel Xeon).", "r²SCAN relaxation of the glass in our DFT code, 6 runs (100 atoms): 93 to 363 s each on 16 vCPUs (AMD EPYC, Intel Xeon).", "levels of the glass in our DFT code, once with HSE06 and twice with dielectric-dependent PBE0, 6 runs (100 atoms): 216 to 385 s each on 16 vCPUs (AMD EPYC).", "melt and quench of the insulator on the channel with PET-MAD, 10 runs (225 atoms): 512 to 1,559 s each on 16 vCPUs (AMD EPYC, Intel Xeon).", "r²SCAN relaxation of the stack in our DFT code, 10 runs (225 atoms): 307 to 963 s each on 16 vCPUs (AMD EPYC, Intel Xeon)."]}